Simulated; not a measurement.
{"formula": "Ba6MgCu2", "space_group": "Immm", "property": "electric field gradients and quadrupole couplings", "method": {"name": "r²SCAN", "program": "dft", "known_error": "In our tests on 74 crystals, none a known magnet or with a U, 83 quadrupole couplings lay typically 10% from the measured ones, but small ones can be far off, and in four salts with nearly degenerate d orbitals Fe's Mössbauer splittings were mostly 1.6 to 3 times too large."}, "notes": ["The gradients are for atoms at rest. Vzz is the tensor's principal value of largest size. A coupling is the size of eQVzz/h, for the isotope's tabulated quadrupole moment Q (Stone, IAEA, INDC(NDS)-0833, 2021). A site's number counts its element's sites in the structure's order.", "The gradients are those of the magnetic state, whose order, uneven filling of the orbitals or slight distortion can give a site a gradient or an asymmetry that the structure's symmetry forbids. Where it makes a site's atoms differ, the largest is given. An NQR line leaves out the hyperfine field of that order, which would split it.", "The remaining notes are on the crystal's structure and ground state.", "r²SCAN can give a metal moments that are too large, or that the real one lacks, and can choose the wrong order."], "caution": "Some of these results are doubtful; see the notes after them.", "structure": {"cell": {"a": 11.007, "b": 11.805, "c": 12.123}, "sites": [["Ba", "8l", 0, 0.1858, 0.239], ["Ba", "8m", 0.3211, 0, 0.3328], ["Ba", "8n", 0.2856, 0.1741, 0], ["Mg", "2a", 0, 0, 0], ["Mg", "2c", 0.5, 0.5, 0], ["Cu", "4g", 0, 0.3253, 0], ["Cu", "4j", 0.5, 0, 0.1013]], "relaxed_in": "r²SCAN", "starting_structure": "a calculated one from the Alexandria database"}, "values": {"sites": {"Ba1": {"Vzz_1e21_V_per_m2": -3.98, "asymmetry": 0.77, "isotope": "137Ba", "quadrupole_coupling_size_MHz": 22.7, "highest_NQR_line_MHz": 12.5}, "Ba2": {"Vzz_1e21_V_per_m2": 2.24, "asymmetry": 0.47, "isotope": "137Ba", "quadrupole_coupling_size_MHz": 12.8, "highest_NQR_line_MHz": 6.61}, "Ba3": {"Vzz_1e21_V_per_m2": -5.48, "asymmetry": 0.46, "isotope": "137Ba", "quadrupole_coupling_size_MHz": 31.3, "highest_NQR_line_MHz": 16.2}, "Mg1": {"Vzz_1e21_V_per_m2": 0.79, "asymmetry": 0.08, "isotope": "25Mg", "quadrupole_coupling_size_MHz": 3.78, "highest_NQR_line_MHz": 1.13}, "Mg2": {"Vzz_1e21_V_per_m2": 0.25, "asymmetry": 0.36, "isotope": "25Mg", "quadrupole_coupling_size_MHz": 1.22, "highest_NQR_line_MHz": 0.357}, "Cu1": {"Vzz_1e21_V_per_m2": 0.63, "asymmetry": 0.9, "Vzz_axis": "along c", "isotope": "63Cu", "quadrupole_coupling_size_MHz": 3.33, "highest_NQR_line_MHz": 1.87}, "Cu2": {"Vzz_1e21_V_per_m2": 2.99, "asymmetry": 0.13, "Vzz_axis": "along a", "isotope": "63Cu", "quadrupole_coupling_size_MHz": 15.9, "highest_NQR_line_MHz": 7.98}}}, "ground_state": {"method": "r²SCAN", "program": "dft", "energy_above_hull_meV_per_atom": 52, "magnetic_order": "ferromagnetic", "kind_of_order_is_decided_in_this_method": false}, "notes_on_the_results": {"notes": ["By Löwdin's projections, Cu1's d orbitals hold 9.80 electrons, and dxy + dx²−y² − (dxz + dyz)/2 − dz² is +0.01, with z along the axis of Vzz; Cu2's d orbitals hold 9.80 electrons, and dxy + dx²−y² − (dxz + dyz)/2 − dz² is 0.00, with z along the axis of Vzz. These counts move charge from anions to cations, so they compare only between sites with like neighbours, and to about 0.03 electron. A positive imbalance makes Vzz more positive, but uneven p orbitals, which aren't counted, often outweigh it.", "At Ba1, Ba2, Ba3, Mg1 and Mg2, a coarser mesh of k-points may change the gradient by up to a quarter, or by 0.04 × 10²¹ V/m² where it is small.", "Where the asymmetry is near 1, Vzz's sign and axis say little."]}, "run_times": {"this_property": ["r²SCAN single point with electric field gradients, with its SCF unconverged, 2 runs (18 atoms, 256 k-points, spin-polarised): 12 to 19 min each on 16 vCPUs.", "r²SCAN single point with electric field gradients (18 atoms, 256 k-points, spin-polarised): 31 min on 32 vCPUs (Intel Xeon).", "r²SCAN single point with electric field gradients (18 atoms, 108 k-points, spin-polarised): 16 min on 16 vCPUs (Intel Xeon).", "r²SCAN single point (18 atoms, 108 k-points, spin-polarised): 22 min on 16 vCPUs (Intel Xeon).", "Together these used 35 vCPU-hours."]}}